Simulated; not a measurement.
{"formula": "NiPdCuSn", "space_group": "F-43m", "property": "Bader charges", "method": {"name": "r²SCAN, with Bader's analysis of the density", "program": "our DFT code", "known_error": "In our tests on over 100 crystals, our DFT code's and VASP's mean charges of an element differed by 0.01 e in the median, and by about 0.3 e at most, in perchlorates, where our DFT code's match a calculation with all the electrons."}, "notes": ["A Bader charge is not an oxidation state: in a salt it's usually smaller, and in an alloy it also counts how the atoms share the space.", "Our own script averages the atoms' charges, and gives any maximum of the density on a bond between two like atoms of a non-metal or metalloid to those atoms.", "Electrons between the atoms, as in an electride, count as an atom's unless the density has a maximum there.", "The values leave out spin–orbit coupling."], "values": {"mean_charges_e": {"Ni": -0.15, "Pd": -0.57, "Cu": 0.13, "Sn": 0.59}, "mean_basin_volumes_Å3": {"Ni": 12.7, "Pd": 16.5, "Cu": 11.8, "Sn": 16.0}}, "structure": {"cell": {"a": 6.111}, "sites": [["Ni", "4a", 0, 0, 0], ["Pd", "4b", 0.5, 0.5, 0.5], ["Cu", "4c", 0.25, 0.25, 0.25], ["Sn", "4d", 0.75, 0.75, 0.75]], "relaxed_in": "r²SCAN", "starting_structure": "a calculated one from the Alexandria database"}, "ground_state": {"method": "r²SCAN", "program": "our DFT code", "energy_above_hull_meV_per_atom": 69, "magnetic_order": "none"}, "run_times": {"this_property": ["Our DFT code, r²SCAN single point with Bader charges (4 atoms, 15×15×15 k-mesh): 31 s on 4 vCPUs (Intel Xeon)."]}}